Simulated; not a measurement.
{"film": "amorphous In–Ga oxide (In:Ga = 2:1)", "defect": "one H in an oxygen vacancy", "method": "Plane-wave PAW DFT in VASP 6.6.1, with the potentials In_d, Ga_d_GW, Zn, O and H, at 450 eV, in a periodic amorphous cell of about 72 metal atoms, made self-consistent at the one k-point (¼, ¼, ¼). Each run begins with a rough one in PBEsol, which in a charged cell gives a BRMIX warning, as it starts from neutral atoms. Every run is a single point at a structure that r²SCAN relaxed in our DFT code, in a cell that a learned potential had quenched. A defect's structure is a minimum from a search about one site. It needn't be the lowest there, nor its charge the stable one. The cell has one defect for about 100 O, and a uniform background cancels any charge. Its O are matched to the perfect film's by the least movement, which also names any vacant site, and a distance from the defect is from the nearest of that site and its H. r²SCAN and LAK are meta-GGAs, and HSE06 is a screened hybrid. A shift is a core electron's binding energy, as XPS sees it, less its element's mean in the perfect cell. An initial-state shift has no hole, and is that of the depth of r²SCAN's 1s level, for the metals too. A shift with the hole comes from the cost in total energy of taking an electron from one atom's O 1s, In 3d, Ga 2p or Zn 2p shell and out of the cell, while the valence electrons relax, without spin, and the atoms and the other core electrons are held. That cost less the 1s level's depth is set against its mean over eight O, or two atoms of that metal, drawn at random from the perfect cell, and the difference is added to the initial-state shift. A defect's cell is aligned with the perfect one on the levels of the half of the atoms that lie furthest from the defect. The atoms described are any hydroxyl's O, the nearest metal to any H on metal and, where electrons are trapped, the nearby metal or pair of metals whose spheres gain most s electrons in r²SCAN. Beside an H, those must also match the metals that hold the electrons in our DFT code. If that leaves no O or no metal, the most changed one is added, which is that within 4 Å whose 1s level the defect moves most, up or down. In, Ga and Zn count as bonded to O within 2.65, 2.35 and 2.5 Å, and to H within 2.45, 2.2 and 2.25, and H to O within 1.3.", "film's_making": "The film is modelled by 8 cubic, periodic and stoichiometric cells of 180 atoms, with no surface and no hydrogen of their own. A learned potential cooled each from a melt, at 10 K/ps from 1,900 to 700 K, at no pressure. r²SCAN relaxed the cells to zero pressure, though a cube keeps a shear stress of about 1 GPa, and aged them: it put a vacancy (neutral, and +2) or a proton at each O, or a hydride beside each metal atom, relaxed, undid that and relaxed again, and kept any form that was over 0.04 eV lower with no O–O or metal–metal bond. A wider search can still find lower ones. A sputtered or ALD film isn't made so, and its structure may differ.", "known_errors": "An initial-state shift can have the wrong sign beside a defect: in our first 450 or so defects, r²SCAN's hole added 0.4 to 1.0 eV at a hydroxyl, and took 0.3 to 1.0 eV from a metal with trapped electrons, 0.2 ± 0.1 from a hydride's metal and 0.1 ± 0.2 from an O beside a vacancy. Beside a charged defect that was alone, with no free carriers, the shifts would be roughly 0.2 eV higher for each positive charge and lower for each negative one, which can be 100% of them, and that isn't added. The few drawn atoms leave the zero of the shifts with a hole unsure by about 0.04 eV, or 8% of a shift of 0.5 eV. In five defects' cells, a cutoff of 600 eV or four k-points moved r²SCAN's shifts by at most 0.01 eV, or 2% of their mean size. Between gases, such shifts were within about 5% of those of PySCF with all electrons, though each metal had only two or three gases. No larger cell was tried, and no second code has repeated a film.", "lab_check": "Against hydroxyls' measured O 1s shifts in eight crystalline hydroxides and oxyhydroxides, r²SCAN's were 14% (0.16 eV) off on average, mostly too small, which passes our bar of 25%. LAK's and HSE06's were 12% off. In amorphous InGaZnO₄, ZnGa₂O₄ and ZnAl₂O₄, seven separations of O 1s from a metal's line, less the same in that metal's own oxide, were 92% (0.23 eV) off in r²SCAN, which misses that bar, though the sources themselves scatter by 0.1 to 0.3 eV. The shifts of metal–metal bonds in GaSe and InSe had the right sign and were 33% too small, but are too few for a test. No shift at a vacancy or a hydride was checked.", "series": "XPS shifts: single H atoms in oxygen vacancies in amorphous In–Ga oxide (In:Ga = 2:1)", "cell": {"name": "cell 7, site 164", "atoms_with_no_defect": "In48 Ga24 O108", "side_Å": 13.21, "film's_density_g/cm³": 6.44}, "charge": "−1", "hydrogen_is": "H on metal", "metals_about_the_vacant_site_in_the_perfect_film": "InGa2", "atoms_within_4_Å_of_the_defect_or_described_below,_by_their_numbers_in_this_cell,_xyz_in_Å": "the vacant site: -1.43 -1.29 -3.60; H 179: 0.00 0.00 0.00; Ga 62: 0.13 0.86 -1.25; In 1: -2.15 -2.23 -2.55; In 34: -1.65 0.19 -4.20; In 28: -1.59 0.27 1.65; Ga 58: -0.17 -2.36 0.05; O 148: -1.79 -1.58 -0.59; O 83: -0.53 -1.64 1.76; O 101: 1.71 -1.82 0.13; O 153: 0.08 1.33 2.22; O 114: -1.63 2.01 0.21; O 166: -0.57 -3.38 -4.90; O 117: 1.35 -0.21 -2.26; O 98: 1.31 2.29 -0.74; O 92: -0.01 -3.02 -1.94; In 26: 1.07 -2.70 -3.69; O 75: -0.95 1.51 -2.58; O 72: -2.42 -0.71 -6.42; Ga 64: 2.63 -1.08 -1.24; In 3: -1.73 -2.68 -6.45; O 85: -4.28 -1.57 -2.12; In 13: 0.39 3.03 1.13; O 160: 1.68 -1.04 -4.86; O 177: -0.75 1.45 -5.55; O 129: 2.81 0.83 1.84; O 104: -3.31 -4.06 -2.73; O 115: -3.63 1.14 -4.81; In 42: 2.69 -1.37 1.87; In 33: -4.80 0.00 -3.39; O 128: -3.68 -0.01 0.82; O 154: -4.97 -1.39 -5.12; O 134: -3.92 1.34 -1.94; Ga 71: 2.15 0.46 -3.82", "about_this_form": ["Its H is bonded as at charge +1, and metals nearby trap the two further electrons. Except in Ga-rich films with no In, such forms nearly always lie over their site's form at +1 in HSE06, even with the Fermi level at the conduction edge."], "atoms": [{"line": "O 1s of atom 148", "is": "the most changed O within 4 Å", "neighbours_(and_how_many_O_each_metal_has)": "Ga at 1.90 Å (5 O), In at 2.10 Å (4 O), In at 2.25 Å (6 O)", "from_the_defect_Å": 2.46, "in_the_perfect_film": "Ga at 1.86 Å (5 O), Ga at 1.94 Å (5 O), In at 2.26 Å (7 O)", "moved_from_there_Å": 1.32, "initial-state_shift_in_r²SCAN_eV": -0.92, "of_which_the_change_from_the_perfect_film_eV": -1.04, "shift_with_the_hole_eV": {"r²SCAN": -1.11, "LAK": -1.17, "HSE06": -1.15}}, {"line": "Ga 2p of atom 62", "is": "the nearest metal to an H on metal", "neighbours": "O at 1.83, 1.91 and 1.92 Å; H at 1.53 Å; nearest metal Ga at 3.16 Å", "from_the_defect_Å": 1.53, "in_the_perfect_film": "O at 1.86, 1.86, 1.92, 1.97 and 2.35 Å; nearest metal In at 3.15 Å", "moved_from_there_Å": 0.24, "initial-state_shift_in_r²SCAN_eV": -0.18, "of_which_the_change_from_the_perfect_film_eV": -0.36, "shift_with_the_hole_eV": {"r²SCAN": -0.35, "LAK": -0.36, "HSE06": -0.39}}, {"line": "In 3d of atom 34", "is": "a metal with a share of the trapped electrons", "neighbours": "O at 2.05, 2.20, 2.28 and 2.52 Å; nearest metal In at 2.97 Å", "from_the_defect_Å": 1.61, "in_the_perfect_film": "O at 2.00, 2.04, 2.12, 2.16 and 2.43 Å; nearest metal In at 3.25 Å", "moved_from_there_Å": 0.41, "s_electrons_gained_in_r²SCAN": 0.12, "initial-state_shift_in_r²SCAN_eV": 0.35, "of_which_the_change_from_the_perfect_film_eV": 0.25, "shift_with_the_hole_eV": {"r²SCAN": -0.24, "LAK": -0.24, "HSE06": -0.24}}, {"line": "In 3d of atom 1", "is": "a metal with a share of the trapped electrons", "neighbours": "O at 2.10, 2.17, 2.27 and 2.37 Å; nearest metal In at 2.97 Å", "from_the_defect_Å": 1.59, "in_the_perfect_film": "O at 2.08, 2.14, 2.14, 2.17 and 2.29 Å; nearest metal Ga at 3.23 Å", "moved_from_there_Å": 0.52, "s_electrons_gained_in_r²SCAN": 0.09, "initial-state_shift_in_r²SCAN_eV": 0.25, "of_which_the_change_from_the_perfect_film_eV": -0.19, "shift_with_the_hole_eV": {"r²SCAN": -0.31, "LAK": -0.33, "HSE06": -0.32}}], "other_atoms_within_4_Å": {"columns": "the atom (and its neighbours), its distance from the defect in Å, its initial-state shift in r²SCAN, and the change in that from the perfect film, in eV", "rows": ["In 28 (6 O and 1 H, was 7 O) 2.31 -0.05 -0.09", "Ga 58 (5 O) 2.36 -0.51 -0.49", "O 83 (In2Ga, was In3Ga) 2.47 -0.55 -0.50", "O 101 (InGa2) 2.50 0.10 -0.45", "O 153 (In3) 2.59 -0.84 -0.26", "O 114 (In4, was In4Ga) 2.60 -0.64 -0.22", "O 166 (In3) 2.61 0.17 0.24", "O 117 (Ga3, was InGa3) 2.64 0.29 -0.44", "O 98 (In3Ga) 2.74 0.35 -0.04", "O 92 (In3Ga) 2.79 0.02 -0.57", "In 26 (5 O, was 6 O) 2.87 0.81 0.22", "O 75 (In2Ga) 3.02 -0.21 -0.22", "O 72 (In4) 3.04 -0.15 -0.20", "Ga 64 (4 O) 3.10 0.08 -0.29", "In 3 (5 O) 3.19 0.02 -0.12", "O 85 (In4, was In3) 3.23 -0.09 -0.27", "In 13 (6 O) 3.26 0.05 -0.21", "O 160 (In2Ga) 3.36 0.32 0.05", "O 177 (In3) 3.43 -0.63 -0.05", "O 129 (In3Ga) 3.46 -0.44 -0.06", "O 104 (In4) 3.46 -0.15 -0.16", "O 115 (In3Ga) 3.50 0.36 -0.29", "In 42 (5 O) 3.55 0.14 -0.08", "In 33 (5 O) 3.62 0.01 -0.14", "O 128 (In3Ga) 3.77 0.24 -0.36", "O 154 (In3) 3.86 -0.46 -0.16", "O 134 (In2Ga) 3.99 -0.42 -0.21", "Ga 71 (4 O) 3.99 -0.07 -0.09"]}, "initial-state_shifts_in_r²SCAN_of_the_cell's_107_O": {"mean_change_from_the_perfect_film_of_the_20_within_4_Å_eV": -0.26, "greatest_eV": {"here": 0.97, "at_the_same_sites_in_the_perfect_film": 0.89}, "number_over_+0.8_eV": {"here": 1, "at_the_same_sites_in_the_perfect_film": 3}}, "rough_addition_to_the_shifts_beside_the_defect_if_it_were_alone,_with_no_background_or_free_carriers,_as_a_point_charge_in_the_film's_calculated_static_permittivity_eV": -0.17, "mean_seconds_for_one_hole_on_16_vCPUs,_with_the_last_two_starting_from_r²SCAN's_orbitals": {"the start in PBEsol": 298, "r²SCAN": 486, "LAK": 709, "HSE06": 2801}, "run_times": ["r²SCAN ground state, with core levels and field gradients, in VASP, 2 runs (180 atoms): 745 to 786 s each on 16 vCPUs (AMD EPYC).", "single points with a core hole in r²SCAN, then LAK, then HSE06, in VASP, 4 runs (180 atoms): 3,783 to 4,876 s each on 16 vCPUs (AMD EPYC).", "LAK ground state, with core levels and field gradients, in VASP (180 atoms): 1,036 s on 16 vCPUs (AMD EPYC).", "HSE06 ground state, with core levels and field gradients, in VASP (180 atoms): 3,010 s on 16 vCPUs (Intel Xeon)."]}